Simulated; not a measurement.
{"formula": "PrHo3S6", "space_group": "P2_1/m", "property": "point defect", "of": {"defect": "Pr vacancy"}, "method": {"name": "r²SCAN supercell at one k-point, searched from several starting structures in PBEsol, corrected for its size, and set against HSE06's band edges", "program": "VASP 6.6.1, with our DFT code for the band edges and the permittivity, and pydefect 0.10.1 for the correction"}, "notes": ["Charges from +1 to −3 were calculated, in a supercell of 60 atoms whose images lie 11.0 Å apart. There, at one mean-value k-point, away from Γ, VASP relaxed 46 defect structures with PBEsol, and then, with r²SCAN, the best at each charge that the defect held. A relaxation stops, often at its first step in the second functional, once it is predicted to gain under 4 meV more in the first or 8 meV in the second, and that gain is counted. One that runs out of steps may have up to 50 meV left. The size correction (after Kumagai and Oba) uses a static permittivity of 14.3 to 17.0 by axis.", "At a charge of −1 or above, the vacancy's holes can bond the anions around it in many ways. So further starting structures brought those anions together, or moved one towards the empty site. The most promising new structures, if any, were also relaxed in r²SCAN, and count where it finds them clearly lower. A still lower one isn't ruled out.", "Only the nearest neighbours are listed, so longer bonds may be left out.", "The remaining notes are on the crystal's structure and ground state.", "Pr and Ho are calculated as trivalent, with their 4f electrons held in the core, so those moments and levels are left out. Their PAW files are pslibrary's, regenerated with an added f projector that was set by agreement with VASP.", "The gap in r²SCAN is typically 20 to 30% too narrow, by our tests."], "caution": "Some of these results are doubtful; see the notes after them.", "values": {"host_band_gap_eV": 1.79, "stable_charges": [1, -1, -3], "further_charges_may_be_stable": true, "transition_levels": [{"charges": "+1/-1", "above_valence_band_eV": 0.63, "below_conduction_band_eV": 1.16}, {"charges": "-1/-3", "above_valence_band_eV": 0.95, "below_conduction_band_eV": 0.84}], "formation_energy_with_fermi_level_at_valence_band_top_eV": {"+1": 1.7, "-1": 2.95, "-3": 4.86}, "formation_energy_with_fermi_level_in_mid_gap_eV": 2.06, "growth_for_these_energies": {"favours_the_defect": "most", "chemical_potentials_from_elements_at_0_K_eV": {"Pr": -6.13}, "in_equilibrium_with": ["elemental S", "solid Ho₂S₃ (structure by analogy)"]}, "opposite_growth": {"chemical_potentials_from_elements_at_0_K_eV": {"Pr": -3.05}, "in_equilibrium_with": ["solid Pr₄Ho₁₁S₂₂ from the Materials Project"], "adds_to_formation_energy_eV": 3.08}}, "structure": {"cell": {"a": 11.043, "b": 3.979, "c": 11.321, "beta": 108.8}, "sites": [["Pr", "2e", 0.0497, 0.25, 0.1954], ["Ho", "2e", 0.1615, 0.25, 0.5871], ["Ho", "2e", 0.4421, 0.25, 0.3328], ["Ho", "2e", 0.6797, 0.25, 0.0019], ["S", "2e", 0.1195, 0.25, 0.9635], ["S", "2e", 0.3943, 0.25, 0.558], ["S", "2e", 0.4778, 0.25, 0.1115], ["S", "2e", 0.7332, 0.25, 0.7715], ["S", "2e", 0.8024, 0.25, 0.2514], ["S", "2e", 0.918, 0.25, 0.5928]], "relaxed_in": "r²SCAN", "starting_structure": "a calculated one from the Materials Project"}, "ground_state": {"method": "r²SCAN", "program": "our DFT code", "energy_above_hull_meV_per_atom": 0, "magnetic_order_without_4f_moments": "none"}, "notes_on_the_results": {"notes": ["Aligned by the mean electrostatic potential, HSE06's valence-band top lies 0.36 eV below r²SCAN's, and its conduction-band bottom 0.10 eV above r²SCAN's, whose gap is 1.33 eV with the supercell's settings. The 4f electrons of Pr and Ho are held in the core, so any band edge, level or trapping that they would bring is left out. Unless it is said below, a deep level stays put while those edges move, so its depth changes by that edge's shift.", "The level (+1/−1) is where those two charges cross, but the charge 0 may be stable between them, since its hole might trap itself in so polar a crystal, and no distortion that would trap it was calculated. The charge of +1 may not be stable at all, since the state at a charge of 0 may lie lower. The level (−1/−3) takes more than one electron at once (negative U), and there the charge −2 lies 0.12 eV higher with its hole self-trapped (and its self-interaction taken out).", "At a charge of −3, its 8 nearest S (at first 2.92 to 3.05 Å away) move about 0.1 Å outwards. At a charge of −1, its 8 nearest S (at first 2.92 to 3.05 Å away) move by up to 0.2 Å outwards and 0.7 Å inwards, and two S have formed a bond of 2.10 Å. At a charge of +1, one S atom nearby moves 2.3 Å towards the site, and then has 2 S at 2.09 to 2.13 Å.", "The following capture's numbers are only for information, and aren't settled, since one of its two states is never stable. At a charge of −2 the defect can capture an electron from the conduction-band bottom, which frees 0.96 eV. The atoms then move, by 3.3 amu^½ Å in mass-weighted distance, and give 0.63 eV to phonons, so the emission peaks at 0.33 eV. Of that relaxation, 0.20 eV is the correction for the cell's size, mostly for the ions' polarisation beyond it. The motion and its forces are only those within the cell. By the forces that set off that motion, the phonons' mean energy is 27 meV, and so the Huang–Rhys factor is 23. That makes the band 0.31 eV wide at half its height in the cold, and 0.45 eV at 300 K. The two states' parabolas cross 0.04 eV up, which is the classical barrier to capture without light. Any error in HSE06's gap passes into these energies. This capture is at the level (−2/−3), 0.83 eV above the valence-band top and 0.96 eV below the conduction-band bottom. That isn't among the levels above, since the state at a charge of −2 misses being stable by 0.12 eV where it comes nearest. In that state the hole traps itself. 52% of its orbital is on one S, with 16% on another S nearby. The first S's 3 bonds to Ho, of 2.58 to 2.66 Å, lengthen by between 0.06 and 0.15 Å. The S moves 0.21 Å relative to those neighbours.", "These further numbers aren't settled. A state at a charge of 0 isn't counted, since this method can't put a further, loosely held hole on the same footing as the trapped first one. If it is counted, then by r²SCAN's own states, at +1, 0, −1, −2 and −3, without the trapped one, (0/−1) lies 0.07 eV inside the valence band. A carrier in a wide orbital is counted from its band edge there, and moves with it from r²SCAN to HSE06. The energy of so spread a hole depends on the cell. At its one k-point, the perfect crystal's highest filled level lies 0.27 eV below the valence-band top.", "With the Fermi level at the valence-band top, the formation energy is 4.03 eV at a charge of −2. By these runs that charge is never stable.", "With the Fermi level less than 0.17 eV below the conduction-band bottom its energy is below zero, so it would form until it had pushed the Fermi level back."], "on_the_method": {"known_error": "This sort of defect wasn't checked systematically, but donors' levels deeper than 0.1 eV were 0.4 eV from measured ones on average, and anion vacancies' 0.6 eV; formation energies were 0.5 eV off for Schottky and Frenkel pairs, nearly all in halides, and a like calculation of neutral oxygen vacancies was 0.8 eV off."}}, "run_times": {"this_property": ["Our DFT code, r²SCAN single point (20 atoms, 20 k-points): 22 s on 4 vCPUs (Intel Xeon).", "Our DFT code, HSE06 single point (20 atoms, 36 k-points): 8.8 min on 32 vCPUs (Intel Xeon).", "Our DFT code, r²SCAN single point with band energies (20 atoms, 48 k-points, bands at 4 k-points): 11 s on 16 vCPUs (Intel Xeon).", "Our DFT code, r²SCAN DFPT Γ-point phonons, permittivity and Born charges with their ground state (20 atoms, 48 k-points, 336-point k-mesh for the field's response in a reduced basis): 14 min on 16 vCPUs (AMD EPYC).", "pydefect, finite-size charge corrections, 56 runs: 2 to 7 s each on 4 vCPUs (AMD EPYC), summing to 2.6 min.", "Its runs, timed or not, include those on the perfect crystal, and any on an element, but not those behind its hull of competing phases."]}}